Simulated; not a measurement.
{"formula": "Sr2AuAl7", "space_group": "P-4m2", "property": "Mössbauer parameters", "of": {"nucleus": "197Au"}, "method": {"name": "r²SCAN", "program": "dft", "known_error": "Those of linear gold(I) were 11 to 38% too small, and those of square-planar gold(III) up to 1.9 mm/s off, most of all where the measured one is near zero."}, "notes": ["Spin–orbit coupling is left out, which can move the gradients at and beside Au. In our tests it moved some heavy elements' by next to nothing, and Bi's in Bi₂Se₃ by over half.", "The line was fitted to shifts from −1.47 to +2.45 mm/s, so one outside that range may be further off."], "caution": "The crystal's structure or ground state is in some doubt; see the notes after the results.", "structure": {"cell": {"a": 4.367, "c": 11.392}, "sites": [["Sr", "2g", 0, 0.5, 0.2461], ["Au", "1a", 0, 0, 0], ["Al", "1b", 0.5, 0.5, 0], ["Al", "1c", 0.5, 0.5, 0.5], ["Al", "1d", 0, 0, 0.5], ["Al", "2g", 0, 0.5, 0.6382], ["Al", "2g", 0, 0.5, 0.8705]], "relaxed_in": "r²SCAN", "starting_structure": "a calculated one from the Alexandria database"}, "values": {"sites": {"Au": {"isomer_shift_mm_per_s": null, "quadrupole_splitting_mm_per_s": -1.41, "Vzz_1e21_V_per_m2": -13.3, "asymmetry": 0, "Vzz_axis": "along c"}}}, "ground_state": {"method": "r²SCAN", "program": "dft", "energy_above_hull_meV_per_atom": 44, "magnetic_order": "none"}, "notes_on_the_results": {"notes": ["The parameters are for atoms at rest. Velocities are for the γ ray of 77.3 keV. The splitting has the sign of eQVzz, for the ground level's tabulated quadrupole moment Q of +547 mb (Stone, IAEA, INDC(NDS)-0833, 2021).", "At Au the isomer shift comes out as +3.58 mm/s.", "By Löwdin's projections in the DFT code, Au's d orbitals hold 9.57 electrons, and dxy + dx²−y² − (dxz + dyz)/2 − dz² is +0.01, with z along the axis of Vzz. These counts move charge from anions to cations, so they compare only between sites with like neighbours, and to about 0.03 electron. A positive imbalance makes Vzz more positive, but uneven p orbitals, which aren't counted, often outweigh it.", "The isomer shift is against a source in Pt, from the density at the nucleus by a straight line that is fitted to the measured shifts of 12 sites. It misses those by nearly a fifth of their range, so the shift isn't given as a value.", "The remaining notes are on the crystal's structure and ground state.", "The crystal lies 44 meV per atom above another structure of this formula, one built by analogy with a form of La₂AuGa₇, in space group P4mm."]}, "run_times": {"this_property": ["r²SCAN single point with electric field gradients (10 atoms, 1,690 k-points): 39 s on 4 vCPUs (Intel Xeon).", "r²SCAN single point with electric field gradients on a coarser k-mesh as a check (10 atoms, 864 k-points): 30 s on 4 vCPUs (Intel Xeon).", "r²SCAN single point (10 atoms, 384 k-points): 21 s on 4 vCPUs (AMD EPYC).", "Together these used 6.0 vCPU-minutes."]}}